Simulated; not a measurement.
{"material": "amorphous In₅₆Zn₄₄ oxide", "nominal_atomic_percent": {"In": 24.56, "O": 56.14, "Zn": 19.3}, "how_its_cells_were_made": "The learned potential PET-MAD-S 1.6 cooled 6 melts of about 98 atoms (starting temperature 3000 to 3500 K) at 68 to 200 K/ps, with its pressure corrected to DFT's, to 45% of their starting temperature, and then to 300 K in a few ps. VASP, in r²SCAN+rVV10 without spin, then relaxed each glass's atoms and volume at 0 K. Springs kept the hot anions from pairing. So fast a quench leaves more disorder than a real glass has, and the composition may really crystallise or unmix.", "cells": 6, "density": {"method": "The volume that VASP's r²SCAN+rVV10 gave after the learned potential's quench.", "known_error": "It was 4% from the measured density (root mean square) in 45 oxide glasses and dense films.", "g_per_cm3": 6.39}, "thermal_conductivity": {"method": "Calculated by the harmonic theory of Allen and Feldman, in r²SCAN+rVV10 without spin, by our plane-wave PAW DFT code. That relaxed each cell's atoms again at its volume, to 0.003 eV/Å, and found its force constants by perturbation theory, at 500 eV and Γ. They were interpolated to 4×4×4 wavevectors, with the long-ranged forces of the Born charges. A mode's diffusivity sums its couplings to the others by the heat flux, and we gave that sum's delta function a Gaussian's standard deviation of 0.95 to 1 meV, which is four spacings of the lower half of the modes. The modes have Bose–Einstein statistics, and the structure is frozen at every temperature. Anharmonicity, the long free paths of sound waves, any electrons' heat and a film's interfaces are left out.", "known_error": "It usually reads low, and it failed its check on films. For about 55 bulk oxide glasses at room temperature, it gave a median 0.8 of the measured value, and 0.65 to 1.1 for eight in ten. About a quarter of those were measured as diffusivities, which we multiplied by our own heat capacities. For 19 oxide and nitride films the median was 0.8 too, but that range was 0.5 to 1.6, and it predicted the changes between one laboratory's films no better than assuming none. In–Zn and In–Ga–Zn oxides read 0.45 to 0.75, and no oxide of Hf or Zr could be checked. Other temperatures are nearly unchecked, and the cold values can be much lower still, as Si₃N₄'s was at 100 K.", "numerical_tests": "In tests on three to fourteen oxide cells each, other k-points, a higher cutoff or HSE06 moved the value at 300 K by under 2%. Twice the atoms moved Al₂O₃'s by 2%, and SiO₂'s by −1 ± 8%. VASP's force constants, with our own sum, agreed within 3% in two cells.", "at_300_k_w_per_m_k": 0.782, "its_standard_error_over_the_cells": 0.006, "by_cell_at_300_k_w_per_m_k": {"1": 0.776, "2": 0.797, "3": 0.759, "4": 0.778, "5": 0.78, "6": 0.802}, "thermal_diffusivity_at_300_k_mm2_per_s": 0.304, "by_temperature_w_per_m_k": {"100 K": 0.458, "150 K": 0.59, "200 K": 0.68, "250 K": 0.741, "300 K": 0.782, "400 K": 0.831, "500 K": 0.857, "600 K": 0.872}}, "minimum_thermal_conductivity": {"method": "Cahill and Pohl's formula, for comparison, with the speeds of sound from Voigt's averages of VASP's r²SCAN+rVV10 elastic constants. For those a learned potential proposed how the ions follow a strain.", "known_error": "For about 75 oxides and nitrides, the value at 300 K was a median 1.0 times the measured one, and 0.7 to 1.6 for eight in ten. Such cells' Young's moduli average about a fifth under the measured ones, so the speeds are probably a tenth low.", "longitudinal_and_transverse_speeds_km_per_s": [4.98, 2.43], "at_300_k_w_per_m_k": 0.89, "at_high_temperature_w_per_m_k": 0.99}, "thermodynamics": {"method": "Our harmonic sums over the same r²SCAN+rVV10 modes of our DFT code, at constant volume.", "known_error": "They weren't checked against measurements. They leave out anharmonicity, expansion, the glass transition and the configurational entropy.", "heat_capacity_j_per_g_k": {"100 K": 0.189, "150 K": 0.27, "200 K": 0.33, "250 K": 0.373, "300 K": 0.403, "400 K": 0.44, "500 K": 0.46, "600 K": 0.471}, "vibrational_entropy_at_300_k_j_per_k_and_mole_of_atoms": 23.1, "zero_point_energy_mev_per_atom": 58.4}, "vibrations": {"method": "Our sums over the same harmonic r²SCAN+rVV10 modes and Allen–Feldman diffusivities of our DFT code, with the cells pooled. A participation ratio is 1 where all atoms share a mode's energy equally.", "known_error": "They weren't checked against measurements. In four cells of various glasses, VASP's wavenumbers agreed within about 5 cm⁻¹ (root mean square). So small a cell describes the lowest band poorly, and overstates a localised mode's participation ratio.", "columns": ["per cent of the modes", "their mean diffusivity in mm²/s", "per cent of the conductivity at 300 K", "their mean participation ratio at Γ", "per cent of the infrared intensity at Γ, by the Born charges of every cell"], "by_wavenumber_per_cm": {"0 to 50": [2.1, 0.793, 6.7, 0.22, 0.3], "50 to 100": [10.8, 0.441, 19.3, 0.3, 1.3], "100 to 150": [13.5, 0.394, 21.2, 0.33, 2.1], "150 to 200": [9.9, 0.362, 13.9, 0.37, 3.4], "200 to 250": [8.6, 0.249, 7.9, 0.35, 4.7], "250 to 300": [6.3, 0.156, 3.5, 0.28, 8.7], "300 to 350": [6.8, 0.189, 4.3, 0.26, 14.3], "350 to 400": [6.8, 0.235, 5.0, 0.26, 21.0], "400 to 450": [7.1, 0.256, 5.3, 0.27, 18.1], "450 to 500": [7.2, 0.25, 4.8, 0.28, 10.7], "500 to 550": [6.5, 0.23, 3.7, 0.24, 6.1], "550 to 600": [6.6, 0.188, 2.8, 0.2, 5.1], "600 to 650": [5.2, 0.119, 1.3, 0.15, 2.4], "650 to 700": [2.3, 0.048, 0.2, 0.05, 1.3], "700 to 750": [0.4, 0.008, 0.0, 0.02, 0.4]}}, "dielectric_response": {"method": "Perturbation theory in r²SCAN+rVV10 by our DFT code, on a shifted 2×2×2 mesh, with the ions' part from the harmonic modes at Γ. One soft mode can dominate that part in a cell, so these are medians over every cell.", "known_error": "These weren't themselves checked against measurements. In 356 oxide cells both constants were a median 2% above those of a method in VASP, whose static constant erred by about 25% against measured oxides. That one was 1.6 to 1.8 times too high for five of nine films with much La or Zr, and only 0.4 to 0.6 of the four highest measured constants, those of Nb₂O₅, SrTa₂O₆, LaLuO₃ and a bismuth borate.", "electronic_dielectric_constant": 4.51, "static_dielectric_constant": 14.6, "mean_born_charges_e": {"In": 3.19, "O": -2.12, "Zn": 2.12}}, "notes_on_the_results": {"remarks": ["1 of the 6 melts showed Bragg peaks at first, and ended amorphous only when cooled again, faster."]}, "run_times": ["r²SCAN+rVV10 relaxation, perturbation theory with a field and Allen–Feldman sums in our DFT code, 6 runs (98 atoms): 517 to 666 s each on 16 vCPUs (AMD EPYC)."]}